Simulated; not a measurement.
{"material": "amorphous Ta₀.₈Si₀.₂O₂.₀₆N₀.₂₃ on Si₃Ge", "family": "amorphous insulators on silicon, germanium and other cubic channels", "design": {"channel": "Si3Ge", "host": "Ta", "guest": "Si", "share": 0.2, "nitrogen": 0.1}, "what": "one periodic stack of amorphous Ta₀.₈Si₀.₂O₂.₀₆N₀.₂₃ and Si₃Ge(001), with two interfaces", "formula": "Ta28Ge24N10O85Si71", "method": "A stack is periodic, with two abrupt interfaces on Si₃Ge(001), and has no native oxide, interlayer, hydrogen or fixed charge. The insulator has just enough extra anions to take the electrons of the faces' cut bonds. The channel is an unstrained, ordered cell of eight atoms, and not a random alloy. The insulator was melted and quenched between the faces by the learned potential PET-MAD, with every mass set to 25 u, under restraints that keep the channel whole, its back bonds free of anions, the anions apart and the film unpolarised. Then r²SCAN relaxed it for up to about eight steps at one k-point, with the channel's inner planes held, and lined up the two sides by the potentials at their atoms. The insulator's edges are medians over 6 cells of the glass alone, which PET-MAD quenched and r²SCAN relaxed. They are from PBE0 with 1/ε∞ of exact exchange, in one snapshot of PET-MAD's zero-point and 300 K vibrations. The channel's edges are HSE06's at r²SCAN's lattice, with the valence edge raised as spin–orbit coupling raises r²SCAN's. The code is our DFT code, but for the channel's lattice and spin–orbit shift and the glass's ε∞, which are VASP's.", "check_against_measurements": {"summary": "This method failed its check, against internal photoemission from one group on 12 channels and photoemission from seven groups on silicon. Between channels, a change in the insulator's conduction edge over the channel's valence edge was 0.68 eV off (root mean square), where 0.5 was allowed and predicting no change gives 0.70. A change of insulator was 0.69 eV off for electrons, against 0.64, and 0.87 for holes, against 0.92. Without silica, both were about twice as far off as predicting no change. Against internal photoemission, the conduction edges of insulators other than silica lay 0.5 eV too low on silicon, on average, and 0.5 eV too high on germanium. Barriers for holes were 0.7 eV too high on average, and Al₂O₃'s and HfO₂'s on silicon 0.9 to 2.3 eV too high. Nine of the alloy channels weren't compared, SiGe among them. The channel's gap, which the barrier for electrons subtracts, is unchecked, as are the density, the permittivity and the bonds.", "properties": {}}, "caveats": ["The potential feels no long-range field, and it sets where the ions near the interface end up, and so the interface's dipole. Melting eight pairs again in r²SCAN moved their mean barriers by up to 0.7 eV, and the standard errors leave that out.", "A stack has a gap if r²SCAN gives it over 0.3 eV at its one k-point. The others are averaged in, and the mean is unsound if they are the majority.", "By our own rule, a cell is partly crystallised if its cations' strongest Bragg peak is over half a perfect crystal's. Glassy ones have 0.15 to 0.4 of it, and some lie between.", "The hybrid's gaps of these glasses can miss those of real films by about 2 eV either way. Silica's is 9.9 eV against a measured 8.9 (Afanas'ev and Stesmans, 2000)."], "against_photoemission": "This very pair wasn't compared. In the check's Ta₂O₅ on Si, the barrier for holes is 0.53 eV above one group's measured value. Nitrogen moves the valence edge, and this design may miss by another amount.", "this_stack": {"electron_barrier_ev": 0.368, "hole_barrier_ev": 3.907, "r2scan_gap_at_one_k_point_ev": 0.568}, "mean_of_all_stacks": {"electron_barrier_ev": 0.597, "hole_barrier_ev": 3.68, "percent_with_a_gap": 70.0}, "partly_crystallised": false, "strongest_bragg_peak_of_the_cations": 0.26, "mean_atom_of_the_channel_faces": {"bonds_to_insulator_anions": 2.125, "bonds_to_insulator_cations": 0.0, "bonds_along_the_face": 0.0, "share_with_under_four_bonds": 0.0}, "largest_force_left_ev_angstrom": 0.125, "quench_ps": 13.8, "structure_from_learned_potential": {"lattice_angstrom": [[10.99, 0.0, 0.0], [0.0, 10.99, 0.0], [0.0, 0.0, 34.547]], "sites_fractional": [["Si", 0.029, 0.0331, 0.3942], ["Si", 0.2258, 0.242, 0.3944], ["Si", 0.0305, 0.5179, 0.3938], ["Si", 0.2383, 0.7248, 0.4021], ["Si", 0.5366, 0.0132, 0.4036], ["Si", 0.7298, 0.2116, 0.4065], ["Si", 0.5268, 0.5292, 0.3923], ["Si", 0.7252, 0.7342, 0.3959], ["Ge", 0.1233, 0.3748, 0.3524], ["Si", 0.3905, 0.1319, 0.3635], ["Ge", 0.1309, 0.8706, 0.3612], ["Si", 0.3762, 0.632, 0.3568], ["Ge", 0.6272, 0.3607, 0.3622], ["Si", 0.8782, 0.1379, 0.3595], ["Ge", 0.6155, 0.8717, 0.3573], ["Si", 0.8781, 0.6292, 0.3604], ["Si", 0.9958, 0.2502, 0.316], ["Ge", 0.2591, 0.0032, 0.3212], ["Si", 0.0004, 0.7527, 0.3192], ["Ge", 0.2567, 0.5035, 0.3164], ["Si", 0.4999, 0.2508, 0.3187], ["Ge", 0.7523, 0.0032, 0.3199], ["Si", 0.4962, 0.7504, 0.3164], ["Ge", 0.7536, 0.4962, 0.3205], ["Si", 0.1236, 0.1264, 0.2784], ["Si", 0.3764, 0.3736, 0.2784], ["Si", 0.1236, 0.6264, 0.2784], ["Si", 0.3764, 0.8736, 0.2784], ["Si", 0.6236, 0.1264, 0.2784], ["Si", 0.8764, 0.3736, 0.2784], ["Si", 0.6236, 0.6264, 0.2784], ["Si", 0.8764, 0.8736, 0.2784], ["Si", 0.9986, 0.0014, 0.2395], ["Si", 0.2514, 0.2486, 0.2395], ["Si", 0.9986, 0.5014, 0.2395], ["Si", 0.2514, 0.7486, 0.2395], ["Si", 0.4986, 0.0014, 0.2395], ["Si", 0.7514, 0.2486, 0.2395], ["Si", 0.4986, 0.5014, 0.2395], ["Si", 0.7514, 0.7486, 0.2395], ["Ge", 0.1236, 0.3736, 0.1997], ["Si", 0.3764, 0.1264, 0.1997], ["Ge", 0.1236, 0.8736, 0.1997], ["Si", 0.3764, 0.6264, 0.1997], ["Ge", 0.6236, 0.3736, 0.1997], ["Si", 0.8764, 0.1264, 0.1997], ["Ge", 0.6236, 0.8736, 0.1997], ["Si", 0.8764, 0.6264, 0.1997], ["Si", 0.9986, 0.2486, 0.1591], ["Ge", 0.2514, 0.0014, 0.1591], ["Si", 0.9986, 0.7486, 0.1591], ["Ge", 0.2514, 0.5014, 0.1591], ["Si", 0.4986, 0.2486, 0.1591], ["Ge", 0.7514, 0.0014, 0.1591], ["Si", 0.4986, 0.7486, 0.1591], ["Ge", 0.7514, 0.5014, 0.1591], ["Si", 0.1236, 0.1264, 0.1193], ["Si", 0.3764, 0.3736, 0.1193], ["Si", 0.1236, 0.6264, 0.1193], ["Si", 0.3764, 0.8736, 0.1193], ["Si", 0.6236, 0.1264, 0.1193], ["Si", 0.8764, 0.3736, 0.1193], ["Si", 0.6236, 0.6264, 0.1193], ["Si", 0.8764, 0.8736, 0.1193], ["Si", 0.9981, 0.0011, 0.0813], ["Si", 0.258, 0.2445, 0.0801], ["Si", 0.0019, 0.4975, 0.0807], ["Si", 0.2569, 0.7492, 0.0774], ["Si", 0.504, 0.9931, 0.0799], ["Si", 0.7516, 0.251, 0.0808], ["Si", 0.496, 0.5074, 0.0777], ["Si", 0.7529, 0.7496, 0.0773], ["Ge", 0.131, 0.373, 0.0421], ["Si", 0.3748, 0.1094, 0.0401], ["Ge", 0.0942, 0.8477, 0.0431], ["Si", 0.4038, 0.6481, 0.0313], ["Ge", 0.6134, 0.3638, 0.0415], ["Si", 0.8784, 0.1306, 0.0415], ["Ge", 0.6049, 0.8527, 0.0358], ["Si", 0.888, 0.6218, 0.0387], ["Si", 0.0354, 0.2208, 0.0027], ["Ge", 0.2174, 0.9865, 0.0053], ["Si", 0.0036, 0.6697, 0.9829], ["Ge", 0.2418, 0.5262, 0.002], ["Si", 0.5154, 0.2147, 0.0012], ["Ge", 0.7273, 0.0169, 0.0046], ["Si", 0.5354, 0.678, 0.9636], ["Ge", 0.7378, 0.5024, 0.0035], ["N", 0.1118, 0.2921, 0.7376], ["O", 0.7678, 0.4418, 0.9559], ["Si", 0.8961, 0.9026, 0.937], ["O", 0.3182, 0.0914, 0.7113], ["Ta", 0.42, 0.3785, 0.4723], ["Ta", 0.0754, 0.4223, 0.9331], ["O", 0.5496, 0.1216, 0.841], ["O", 0.0145, 0.5779, 0.8484], ["O", 0.5794, 0.3073, 0.7035], ["N", 0.2337, 0.4134, 0.8], ["Ta", 0.6571, 0.8846, 0.6706], ["Ta", 0.6775, 0.7823, 0.8794], ["N", 0.8201, 0.0966, 0.5015], ["Ta", 0.7361, 0.4496, 0.9032], ["O", 0.6574, 0.6312, 0.9843], ["O", 0.7507, 0.766, 0.8256], ["Ta", 0.7459, 0.3141, 0.6844], ["O", 0.8147, 0.8583, 0.8991], ["N", 0.2439, 0.4448, 0.9512], ["Ta", 0.7226, 0.1297, 0.6007], ["O", 0.626, 0.7399, 0.7013], ["O", 0.9248, 0.8389, 0.5865], ["Ta", 0.1646, 0.1209, 0.5259], ["N", 0.1251, 0.1899, 0.6539], ["O", 0.1349, 0.405, 0.8811], ["O", 0.6854, 0.4957, 0.7782], ["O", 0.6858, 0.2611, 0.636], ["N", 0.6814, 0.0637, 0.4205], ["O", 0.8504, 0.5921, 0.5775], ["Ta", 0.804, 0.9699, 0.4579], ["Ta", 0.8598, 0.7161, 0.6157], ["O", 0.832, 0.9148, 0.7685], ["O", 0.4124, 0.2161, 0.456], ["O", 0.708, 0.7697, 0.6279], ["O", 0.8885, 0.3717, 0.7203], ["O", 0.9463, 0.785, 0.9599], ["O", 0.8442, 0.8641, 0.5027], ["O", 0.0688, 0.2563, 0.8353], ["Si", 0.9668, 0.3031, 0.7555], ["O", 0.9926, 0.5611, 0.949], ["O", 0.9135, 0.3872, 0.8985], ["O", 0.3531, 0.8692, 0.736], ["Si", 0.4721, 0.3805, 0.7257], ["O", 0.7861, 0.156, 0.7032], ["Ta", 0.9786, 0.4094, 0.8464], ["O", 0.2452, 0.701, 0.8161], ["O", 0.556, 0.3643, 0.5011], ["O", 0.5166, 0.9593, 0.6917], ["O", 0.1489, 0.6607, 0.991], ["O", 0.0084, 0.4382, 0.4343], ["O", 0.2991, 0.7731, 0.4391], ["O", 0.1553, 0.7342, 0.8984], ["O", 0.648, 0.0104, 0.6328], ["O", 0.4565, 0.9874, 0.4437], ["O", 0.2934, 0.6158, 0.7478], ["O", 0.7071, 0.6097, 0.8879], ["Ta", 0.1029, 0.7345, 0.842], ["Si", 0.7629, 0.3873, 0.7987], ["O", 0.355, 0.3446, 0.8812], ["O", 0.0404, 0.0266, 0.714], ["O", 0.1271, 0.1145, 0.9891], ["Ta", 0.2371, 0.2979, 0.8403], ["O", 0.0921, 0.2439, 0.4935], ["Si", 0.8445, 0.7773, 0.7886], ["O", 0.2359, 0.3387, 0.4324], ["O", 0.8995, 0.3238, 0.6474], ["O", 0.2781, 0.4389, 0.4981], ["O", 0.132, 0.1331, 0.4089], ["O", 0.5247, 0.7027, 0.7749], ["Ta", 0.8777, 0.0342, 0.7317], ["O", 0.6317, 0.6238, 0.4075], ["O", 0.3289, 0.38, 0.7127], ["Ta", 0.3608, 0.7484, 0.7749], ["O", 0.9847, 0.7678, 0.8025], ["N", 0.9202, 0.3957, 0.7917], ["O", 0.1354, 0.6141, 0.4075], ["O", 0.0095, 0.2938, 0.9619], ["Si", 0.4231, 0.9971, 0.7253], ["O", 0.5533, 0.8886, 0.8625], ["Ta", 0.4216, 0.0019, 0.8475], ["O", 0.7191, 0.9829, 0.5644], ["Ta", 0.2108, 0.4529, 0.7476], ["O", 0.4506, 0.2857, 0.9645], ["N", 0.8273, 0.6731, 0.749], ["O", 0.0386, 0.5096, 0.5086], ["O", 0.8168, 0.3717, 0.5208], ["N", 0.7013, 0.2537, 0.7864], ["O", 0.3754, 0.8958, 0.8094], ["Ta", 0.5481, 0.1952, 0.7913], ["O", 0.3259, 0.1554, 0.8257], ["O", 0.8059, 0.9236, 0.6909], ["O", 0.7596, 0.818, 0.4332], ["O", 0.0178, 0.9689, 0.9203], ["O", 0.924, 0.1637, 0.7642], ["O", 0.7383, 0.28, 0.4487], ["Ta", 0.1573, 0.1548, 0.7046], ["O", 0.3151, 0.99, 0.8891], ["Ta", 0.9239, 0.4679, 0.5459], ["Ta", 0.636, 0.6167, 0.7402], ["O", 0.5695, 0.1103, 0.4986], ["O", 0.0149, 0.3794, 0.5793], ["O", 0.1559, 0.1898, 0.5725], ["O", 0.5085, 0.0615, 0.7581], ["O", 0.4608, 0.4802, 0.4322], ["O", 0.1199, 0.9023, 0.852], ["O", 0.6209, 0.1263, 0.9843], ["O", 0.3229, 0.0712, 0.5069], ["O", 0.4654, 0.5667, 0.9401], ["Ta", 0.1248, 0.3977, 0.4728], ["O", 0.7413, 0.5046, 0.6942], ["O", 0.2411, 0.9184, 0.958], ["O", 0.4627, 0.3307, 0.7702], ["O", 0.9272, 0.6564, 0.6631], ["N", 0.8985, 0.117, 0.5939], ["O", 0.0559, 0.998, 0.53], ["Ta", 0.9012, 0.5666, 0.7127], ["O", 0.9527, 0.9942, 0.4341], ["O", 0.0642, 0.5403, 0.7293], ["O", 0.6696, 0.2224, 0.5583], ["O", 0.5808, 0.7679, 0.9282], ["O", 0.5103, 0.5212, 0.7203], ["O", 0.779, 0.4096, 0.8459], ["Si", 0.4413, 0.0865, 0.478], ["Ta", 0.7019, 0.2282, 0.5033], ["Ta", 0.0073, 0.2392, 0.6164], ["O", 0.5837, 0.3829, 0.9037], ["Ta", 0.4116, 0.4055, 0.9284], ["O", 0.8099, 0.9899, 0.9608], ["Ta", 0.8722, 0.9734, 0.5443], ["Ta", 0.1722, 0.9019, 0.9082]]}, "structure_after_r2scan": {"lattice_angstrom": [[10.99, 0.0, 0.0], [0.0, 10.99, 0.0], [0.0, 0.0, 34.547]], "sites_fractional": [["Si", 0.0235, 0.0328, 0.3948], ["Si", 0.2194, 0.2392, 0.3949], ["Si", 0.0278, 0.5186, 0.3936], ["Si", 0.2363, 0.722, 0.4029], ["Si", 0.5257, 0.0113, 0.4035], ["Si", 0.7226, 0.2094, 0.4067], ["Si", 0.5245, 0.5267, 0.392], ["Si", 0.7201, 0.7301, 0.395], ["Ge", 0.12, 0.374, 0.3526], ["Si", 0.3853, 0.1325, 0.3637], ["Ge", 0.1263, 0.8686, 0.363], ["Si", 0.3738, 0.6304, 0.3574], ["Ge", 0.6233, 0.3583, 0.3621], ["Si", 0.8748, 0.1373, 0.3601], ["Ge", 0.6101, 0.8702, 0.3574], ["Si", 0.8764, 0.6292, 0.3604], ["Si", 0.9932, 0.2482, 0.3159], ["Ge", 0.2551, 0.0009, 0.3214], ["Si", 0.9996, 0.7525, 0.3191], ["Ge", 0.2557, 0.5023, 0.3164], ["Si", 0.497, 0.2487, 0.3183], ["Ge", 0.7496, 0.002, 0.3198], ["Si", 0.4935, 0.7476, 0.316], ["Ge", 0.7525, 0.4951, 0.3205], ["Si", 0.1236, 0.1264, 0.2784], ["Si", 0.3764, 0.3736, 0.2784], ["Si", 0.1236, 0.6264, 0.2784], ["Si", 0.3764, 0.8736, 0.2784], ["Si", 0.6236, 0.1264, 0.2784], ["Si", 0.8764, 0.3736, 0.2784], ["Si", 0.6236, 0.6264, 0.2784], ["Si", 0.8764, 0.8736, 0.2784], ["Si", 0.9986, 0.0014, 0.2395], ["Si", 0.2514, 0.2486, 0.2395], ["Si", 0.9986, 0.5014, 0.2395], ["Si", 0.2514, 0.7486, 0.2395], ["Si", 0.4986, 0.0014, 0.2395], ["Si", 0.7514, 0.2486, 0.2395], ["Si", 0.4986, 0.5014, 0.2395], ["Si", 0.7514, 0.7486, 0.2395], ["Ge", 0.1236, 0.3736, 0.1997], ["Si", 0.3764, 0.1264, 0.1997], ["Ge", 0.1236, 0.8736, 0.1997], ["Si", 0.3764, 0.6264, 0.1997], ["Ge", 0.6236, 0.3736, 0.1997], ["Si", 0.8764, 0.1264, 0.1997], ["Ge", 0.6236, 0.8736, 0.1997], ["Si", 0.8764, 0.6264, 0.1997], ["Si", 0.9986, 0.2486, 0.1591], ["Ge", 0.2514, 0.0014, 0.1591], ["Si", 0.9986, 0.7486, 0.1591], ["Ge", 0.2514, 0.5014, 0.1591], ["Si", 0.4986, 0.2486, 0.1591], ["Ge", 0.7514, 0.0014, 0.1591], ["Si", 0.4986, 0.7486, 0.1591], ["Ge", 0.7514, 0.5014, 0.1591], ["Si", 0.1236, 0.1264, 0.1193], ["Si", 0.3764, 0.3736, 0.1193], ["Si", 0.1236, 0.6264, 0.1193], ["Si", 0.3764, 0.8736, 0.1193], ["Si", 0.6236, 0.1264, 0.1193], ["Si", 0.8764, 0.3736, 0.1193], ["Si", 0.6236, 0.6264, 0.1193], ["Si", 0.8764, 0.8736, 0.1193], ["Si", 0.9979, 0.0013, 0.0817], ["Si", 0.2565, 0.2436, 0.0805], ["Si", 0.002, 0.4967, 0.0815], ["Si", 0.2542, 0.7518, 0.0774], ["Si", 0.5039, 0.9937, 0.081], ["Si", 0.7502, 0.2503, 0.0812], ["Si", 0.4958, 0.5075, 0.0782], ["Si", 0.7509, 0.7513, 0.0784], ["Ge", 0.1253, 0.3681, 0.0427], ["Si", 0.3695, 0.104, 0.0411], ["Ge", 0.0861, 0.8431, 0.0433], ["Si", 0.4015, 0.648, 0.0312], ["Ge", 0.6043, 0.3568, 0.0427], ["Si", 0.8736, 0.1269, 0.0418], ["Ge", 0.5995, 0.85, 0.0376], ["Si", 0.8833, 0.6196, 0.0409], ["Si", 0.0301, 0.2155, 0.0043], ["Ge", 0.2112, 0.9813, 0.0071], ["Si", 0.9984, 0.6648, 0.9864], ["Ge", 0.2382, 0.5182, 0.0037], ["Si", 0.5057, 0.2095, 0.0022], ["Ge", 0.7186, 0.0134, 0.0077], ["Si", 0.5307, 0.6648, 0.9699], ["Ge", 0.7354, 0.4919, 0.0084], ["N", 0.0807, 0.2895, 0.7392], ["O", 0.7571, 0.4223, 0.9606], ["Si", 0.8846, 0.8933, 0.9394], ["O", 0.2872, 0.0916, 0.7122], ["Ta", 0.399, 0.3747, 0.4692], ["Ta", 0.0652, 0.4172, 0.9351], ["O", 0.5153, 0.0748, 0.8403], ["O", 0.9796, 0.5747, 0.8495], ["O", 0.5483, 0.3055, 0.6966], ["N", 0.2129, 0.4399, 0.7961], ["Ta", 0.6245, 0.8782, 0.6707], ["Ta", 0.6712, 0.752, 0.8856], ["N", 0.7992, 0.0903, 0.5019], ["Ta", 0.7239, 0.4231, 0.9085], ["O", 0.6575, 0.6205, 0.988], ["O", 0.7343, 0.7495, 0.8289], ["Ta", 0.7194, 0.3081, 0.683], ["O", 0.8053, 0.8398, 0.9021], ["N", 0.2332, 0.4382, 0.952], ["Ta", 0.7001, 0.1208, 0.5994], ["O", 0.5945, 0.7387, 0.7049], ["O", 0.899, 0.8358, 0.5909], ["Ta", 0.1461, 0.1178, 0.5266], ["N", 0.0977, 0.1836, 0.6558], ["O", 0.1137, 0.4141, 0.8816], ["O", 0.6526, 0.492, 0.7813], ["O", 0.6688, 0.2575, 0.6341], ["N", 0.6717, 0.0605, 0.4208], ["O", 0.8261, 0.5888, 0.5768], ["Ta", 0.7928, 0.9664, 0.4559], ["Ta", 0.8274, 0.7113, 0.6157], ["O", 0.803, 0.9089, 0.7717], ["O", 0.3965, 0.2093, 0.4547], ["O", 0.6732, 0.7632, 0.6293], ["O", 0.8557, 0.3691, 0.7217], ["O", 0.946, 0.7793, 0.9614], ["O", 0.8295, 0.859, 0.5026], ["O", 0.0609, 0.2709, 0.8326], ["Si", 0.9343, 0.3005, 0.7568], ["O", 0.9812, 0.5515, 0.9533], ["O", 0.8976, 0.3681, 0.9002], ["O", 0.3183, 0.8694, 0.7358], ["Si", 0.4391, 0.3715, 0.7199], ["O", 0.753, 0.1535, 0.7047], ["Ta", 0.9513, 0.4066, 0.8477], ["O", 0.217, 0.6959, 0.8138], ["O", 0.5332, 0.353, 0.4999], ["O", 0.4766, 0.9507, 0.6884], ["O", 0.1447, 0.6515, 0.9924], ["O", 0.9985, 0.4373, 0.434], ["O", 0.2921, 0.7702, 0.4409], ["O", 0.1379, 0.7239, 0.8977], ["O", 0.6268, 0.0102, 0.6353], ["O", 0.4453, 0.9817, 0.4435], ["O", 0.2582, 0.6196, 0.7409], ["O", 0.7036, 0.5895, 0.8961], ["Ta", 0.0768, 0.7282, 0.8418], ["Si", 0.7253, 0.3808, 0.8028], ["O", 0.3409, 0.378, 0.8796], ["O", 0.0049, 0.0227, 0.7158], ["O", 0.1249, 0.1115, 0.991], ["Ta", 0.2243, 0.3313, 0.838], ["O", 0.0771, 0.2439, 0.4948], ["Si", 0.8185, 0.7686, 0.7901], ["O", 0.2281, 0.3378, 0.4334], ["O", 0.8793, 0.3205, 0.6491], ["O", 0.2637, 0.4404, 0.4973], ["O", 0.1265, 0.1314, 0.4109], ["O", 0.4879, 0.6893, 0.7757], ["Ta", 0.8433, 0.0288, 0.734], ["O", 0.6293, 0.6193, 0.4086], ["O", 0.2957, 0.3812, 0.7061], ["Ta", 0.3268, 0.7412, 0.7718], ["O", 0.9612, 0.759, 0.8013], ["N", 0.8826, 0.3859, 0.7939], ["O", 0.1337, 0.6098, 0.4099], ["O", 0.0033, 0.2835, 0.9625], ["Si", 0.3917, 0.9934, 0.7236], ["O", 0.5227, 0.8189, 0.8648], ["Ta", 0.4181, 0.9445, 0.8521], ["O", 0.7007, 0.9748, 0.5657], ["Ta", 0.1826, 0.454, 0.7429], ["O", 0.4351, 0.2767, 0.9656], ["N", 0.7958, 0.6666, 0.7503], ["O", 0.019, 0.5024, 0.5097], ["O", 0.7933, 0.3638, 0.5227], ["N", 0.6448, 0.2527, 0.7957], ["O", 0.3496, 0.8872, 0.8082], ["Ta", 0.4929, 0.1835, 0.7939], ["O", 0.3291, 0.2085, 0.8212], ["O", 0.7685, 0.9193, 0.6943], ["O", 0.7538, 0.8129, 0.4331], ["O", 0.0005, 0.9667, 0.9218], ["O", 0.8873, 0.1615, 0.7655], ["O", 0.7245, 0.2744, 0.45], ["Ta", 0.1247, 0.1492, 0.7066], ["O", 0.2934, 0.9724, 0.8876], ["Ta", 0.9009, 0.4639, 0.5461], ["Ta", 0.6042, 0.6079, 0.7414], ["O", 0.5492, 0.105, 0.499], ["O", 0.9913, 0.3802, 0.5814], ["O", 0.1355, 0.1858, 0.5736], ["O", 0.48, 0.0541, 0.7562], ["O", 0.4542, 0.477, 0.4314], ["O", 0.0874, 0.8923, 0.8532], ["O", 0.6138, 0.1231, 0.9859], ["O", 0.3037, 0.0682, 0.5068], ["O", 0.4669, 0.5529, 0.9437], ["Ta", 0.11, 0.3974, 0.4733], ["O", 0.7082, 0.5008, 0.6955], ["O", 0.2238, 0.9089, 0.9586], ["O", 0.426, 0.3103, 0.7616], ["O", 0.8937, 0.6535, 0.6636], ["N", 0.876, 0.1182, 0.595], ["O", 0.0347, 0.9967, 0.5312], ["Ta", 0.8681, 0.5631, 0.7125], ["O", 0.9441, 0.9957, 0.4349], ["O", 0.0309, 0.536, 0.7284], ["O", 0.6443, 0.2162, 0.5584], ["O", 0.5774, 0.7576, 0.9344], ["O", 0.4799, 0.5133, 0.7206], ["O", 0.7561, 0.4056, 0.8494], ["Si", 0.422, 0.0809, 0.4772], ["Ta", 0.6753, 0.2281, 0.5031], ["Ta", 0.986, 0.2372, 0.6165], ["O", 0.5724, 0.3562, 0.9065], ["Ta", 0.4007, 0.4019, 0.9299], ["O", 0.7939, 0.9757, 0.9629], ["Ta", 0.852, 0.972, 0.5416], ["Ta", 0.1516, 0.8907, 0.9099]]}, "definitions": "The barrier for holes is the channel's valence edge less the insulator's, and that for electrons is the insulator's conduction edge less the channel's. By our own rule, the glass's valence edge passes over one filled level for every 20 anions, which in oxides usually puts it 0.2 to 0.7 eV under the highest, and with nitrogen can put it further. Its conduction edge passes over up to as many empty levels that are spread over fewer than ten atoms.", "run_times": ["r²SCAN and HSE06 on the channel's crystal in our DFT code (8 atoms): 120 s on 16 vCPUs (Intel Xeon).", "melt, quench and vibrations of the glass with PET-MAD, 6 runs (102 atoms): 837 to 2,651 s each on 4 vCPUs (AMD EPYC, Intel Xeon).", "r²SCAN relaxation of the glass in our DFT code, 6 runs (102 atoms): 192 to 663 s each on 16 vCPUs (AMD EPYC, Intel Xeon).", "levels of the glass in our DFT code, once with HSE06 and twice with dielectric-dependent PBE0, 6 runs (102 atoms): 224 to 734 s each on 16 vCPUs (AMD EPYC, Intel Xeon).", "melt and quench of the insulator on the channel with PET-MAD, 10 runs (218 atoms): 1,091 to 1,811 s each on 16 vCPUs (AMD EPYC).", "r²SCAN relaxation of the stack in our DFT code, 10 runs (218 atoms): 218 to 512 s each on 16 vCPUs (AMD EPYC, Intel Xeon)."]}